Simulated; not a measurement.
{"material": "amorphous Ge₂₈In₁₈Se₅₄", "nominal_atomic_percent": {"Ge": 28.0, "In": 18.0, "Se": 54.0}, "how_its_cells_were_made": "A learned potential (a NEP) cooled 6 melts of about 100 atoms (starting temperature 1200 K) at 0.7 to 2.1 K/ps, under 0.3 GPa, and another, PET-MAD, annealed them. VASP, in r²SCAN+rVV10 without spin, then relaxed each glass's atoms and volume at 0 K. The melts were cooled under a load, which was chosen to bring six trial glasses near their measured densities. So fast a quench leaves more disorder than a real glass has, and the composition may really crystallise or unmix.", "remarks": ["Some of these results are doubtful; see the notes after them."], "cells": 5, "density": {"method": "The volume that VASP's r²SCAN+rVV10 gave after the learned potential's quench.", "known_error": "It was about 4% under the measured density in 32 chalcogenide glasses and films.", "g_per_cm3": 5.13}, "thermal_conductivity": {"method": "Calculated by the harmonic theory of Allen and Feldman, in r²SCAN+rVV10 without spin, by our plane-wave PAW DFT code. That relaxed each cell's atoms again at its volume, to 0.003 eV/Å, and found its force constants by perturbation theory, at 300 eV and Γ. They were interpolated to 4×4×4 wavevectors, with the long-ranged forces of the Born charges. A mode's diffusivity sums its couplings to the others by the heat flux, and we gave that sum's delta function a Gaussian's standard deviation of 0.39 to 0.42 meV, which is four spacings of the lower half of the modes. The modes have Bose–Einstein statistics, and the structure is frozen at every temperature. Anharmonicity, the long free paths of sound waves, any electrons' heat and a film's interfaces are left out.", "known_error": "It usually reads low, and it failed its check on changes. For about 35 chalcogenide glasses and films at room temperature, it gave a median of about 0.75 of the measured value, and 0.6 to 1.15 for eight in ten. Most bulk selenides read about 0.7, as did Ge₂Sb₂Te₅, the best-measured film, while one laboratory's films and two Te-rich glasses mostly read high. It followed the changes among bulk Ge–Ga–Se glasses, but among like tellurides it did worse than assuming none. Other temperatures are unchecked, and many such glasses soften or crystallise below 600 K.", "numerical_tests": "In tests on about ten chalcogenide cells, another k-point moved the value at 300 K by up to 4%, and the recommended 500 eV by about 1% at most. Leaving out the Born charges' forces lowered it by 2 to 6%. VASP's force constants, with our own sum, gave 7% more in one cell. Twice the atoms moved GeSe₂'s by −1 ± 3%.", "at_300_k_w_per_m_k": 0.204, "its_standard_error_over_the_cells": 0.004, "by_cell_at_300_k_w_per_m_k": {"1": 0.205, "2": 0.19, "3": 0.215, "4": 0.207, "5": 0.203}, "thermal_diffusivity_at_300_k_mm2_per_s": 0.139, "by_temperature_w_per_m_k": {"100 K": 0.179, "150 K": 0.194, "200 K": 0.2, "250 K": 0.202, "300 K": 0.204, "400 K": 0.206, "500 K": 0.207, "600 K": 0.207}}, "minimum_thermal_conductivity": {"method": "Cahill and Pohl's formula, for comparison, with the speeds of sound from Voigt's averages of VASP's r²SCAN+rVV10 elastic constants. For those a learned potential proposed how the ions follow a strain.", "known_error": "It reads high. For about 35 chalcogenides, the value at 300 K was a median 1.3 times the measured one, and 1.1 to 2.1 for eight in ten. Such cells' Young's moduli average about 14% under the measured ones, so the speeds are probably a little low.", "longitudinal_and_transverse_speeds_km_per_s": [2.86, 1.55], "at_300_k_w_per_m_k": 0.36, "at_high_temperature_w_per_m_k": 0.37}, "thermodynamics": {"method": "Our harmonic sums over the same r²SCAN+rVV10 modes of our DFT code, at constant volume.", "known_error": "They weren't checked against measurements. They leave out anharmonicity, expansion, the glass transition and the configurational entropy.", "heat_capacity_j_per_g_k": {"100 K": 0.216, "150 K": 0.254, "200 K": 0.272, "250 K": 0.28, "300 K": 0.286, "400 K": 0.291, "500 K": 0.294, "600 K": 0.295}, "vibrational_entropy_at_300_k_j_per_k_and_mole_of_atoms": 41.5, "zero_point_energy_mev_per_atom": 24.8}, "vibrations": {"method": "Our sums over the same harmonic r²SCAN+rVV10 modes and Allen–Feldman diffusivities of our DFT code, with the cells pooled. A participation ratio is 1 where all atoms share a mode's energy equally.", "known_error": "They weren't checked against measurements. In four cells of various glasses, VASP's wavenumbers agreed within about 5 cm⁻¹ (root mean square). So small a cell describes the lowest band poorly, and overstates a localised mode's participation ratio.", "columns": ["per cent of the modes", "their mean diffusivity in mm²/s", "per cent of the conductivity at 300 K", "their mean participation ratio at Γ", "per cent of the infrared intensity at Γ, by the Born charges of every cell"], "by_wavenumber_per_cm": {"0 to 20": [1.4, 0.64, 6.6, 0.19, 0.2], "20 to 40": [7.1, 0.33, 17.5, 0.39, 1.5], "40 to 60": [11.1, 0.243, 20.1, 0.46, 3.2], "60 to 80": [11.5, 0.194, 16.6, 0.49, 4.1], "80 to 100": [10.1, 0.154, 11.5, 0.46, 5.7], "100 to 120": [8.0, 0.109, 6.4, 0.37, 6.2], "120 to 140": [6.1, 0.088, 3.9, 0.28, 9.4], "140 to 160": [7.0, 0.082, 4.1, 0.27, 11.7], "160 to 180": [8.0, 0.078, 4.4, 0.28, 14.9], "180 to 200": [8.3, 0.07, 4.1, 0.27, 13.1], "200 to 220": [6.5, 0.056, 2.5, 0.2, 10.2], "220 to 240": [5.7, 0.033, 1.3, 0.14, 7.3], "240 to 260": [3.7, 0.023, 0.6, 0.09, 5.2], "260 to 280": [3.5, 0.015, 0.3, 0.07, 4.4], "280 to 300": [1.6, 0.007, 0.1, 0.05, 2.4], "300 to 320": [0.4, 0.001, 0.0, 0.03, 0.5]}}, "dielectric_response": {"method": "Perturbation theory in r²SCAN+rVV10 by our DFT code, on one shifted k-point, with the ions' part from the harmonic modes at Γ. One soft mode can dominate that part in a cell, so these are medians over every cell.", "known_error": "These weren't checked against measurements, and defect levels in a quenched cell's gap can inflate them. In 99 chalcogenide cells the electronic constant was a median 6% above that of a method in VASP, and the static one 9%. In every cell, the program warned that the k-points may be too few for this response.", "electronic_dielectric_constant": 11.4, "static_dielectric_constant": 22.9, "mean_born_charges_e": {"Ge": 2.07, "In": 3.14, "Se": -2.15}}, "notes_on_the_results": {"remarks": ["1 of the 6 melts showed Bragg peaks at first, and ended amorphous only when cooled again, faster.", "1 of the 6 melts ended with crystallites or stacked layers, and is left out."]}, "run_times": ["r²SCAN+rVV10 relaxation, perturbation theory with a field and Allen–Feldman sums in our DFT code, 5 runs (100 atoms): 962 to 1,032 s each on 16 vCPUs (AMD EPYC)."]}